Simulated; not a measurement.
{"formula": "MoTe2", "space_group": "R3m", "property": "point defect", "of": {"defect": "Re on Mo's site"}, "method": {"name": "r²SCAN+rVV10 supercell at one k-point, searched from several starting structures in PBEsol, corrected for its size, and set against HSE06's band edges", "program": "VASP 6.6.1, with our DFT code for the band edges and the permittivity, and pydefect 0.10.1 for the correction", "known_error": "Twenty donors' levels were 0.15 eV from measured ones on average, but the seven deeper than 0.1 eV were 0.4 off and the worst 1.4; formation energies were 0.5 eV off for Schottky and Frenkel pairs, nearly all in halides, and a like calculation of neutral oxygen vacancies was 0.8 eV off."}, "notes": ["Charges from +3 to −1 were calculated, in a supercell of 48 atoms whose images lie 10.8 Å apart. There, at one mean-value k-point, away from Γ, VASP relaxed 14 defect structures with PBEsol, and then, with r²SCAN+rVV10, the best at each charge that the defect held. A relaxation stops, often at its first step in the second functional, once it is predicted to gain under 4 meV more in the first or 8 meV in the second, and that gain is counted. One that runs out of steps may have up to 50 meV left. The size correction (after Kumagai and Oba) uses a static permittivity of 9 to 20 by axis.", "Where Re has a partly filled d or f shell, its levels are less sure, since r²SCAN misplaces such a shell.", "The remaining notes are on the crystal's structure and ground state.", "Without spin–orbit coupling, a narrow gap in r²SCAN+rVV10 of a compound of Sb, Te, Hg or Tl can be too wide as well as too narrow."], "caution": "Some of these results are doubtful; see the notes after them.", "values": {"host_band_gap_eV": 1.25, "stable_charges": [1, 0], "transition_levels": [{"charges": "+1/0", "above_valence_band_eV": 0.88, "below_conduction_band_eV": 0.37}], "formation_energy_with_fermi_level_at_valence_band_top_eV": {"+1": 0.17, "0": 1.05, "-1": 2.38}, "formation_energy_with_fermi_level_in_mid_gap_eV": 0.79, "growth_for_these_energies": {"favours_the_defect": "most", "chemical_potentials_from_elements_at_0_K_eV": {"Re": -0.16, "Mo": -0.53}, "in_equilibrium_with": ["solid Re₂Te₅", "solid MoRe₂Te₄ from our own calculations"]}, "unpaired_electrons": {"+1": 0, "0": 1}, "capture_of_a_carrier": {"charge_before": 0, "captures": "hole", "zero_phonon_line_eV": 0.88, "relaxation_energy_eV": 0.17, "mean_phonon_energy_meV": 14, "huang_rhys_factor": 12.1, "classical_barrier_to_nonradiative_capture_eV": 0.72, "emission_peak_if_radiative_eV": 0.71, "emission_width_at_300_K_eV": 0.23}}, "structure": {"cell": {"a": 3.546, "c": 21.336}, "sites": [["Mo", "3a", 0, 0, 0], ["Te", "3a", 0, 0, 0.2494], ["Te", "3a", 0, 0, 0.4174]], "relaxed_in": "r²SCAN+rVV10", "starting_structure": "a calculated one from the Alexandria database"}, "ground_state": {"method": "r²SCAN+rVV10", "program": "our DFT code", "energy_above_hull_meV_per_atom": 0, "magnetic_order": "none"}, "notes_on_the_results": {"notes": ["Aligned by the mean electrostatic potential, HSE06's valence-band top lies 0.22 eV below r²SCAN+rVV10's, and its conduction-band bottom 0.12 eV above r²SCAN+rVV10's, whose gap is 0.91 eV with the supercell's settings. These values leave out spin–orbit coupling, which narrows the ground state's gap by 0.02 eV. Unless it is said below, a deep level stays put while those edges move, so its depth changes by that edge's shift.", "No negative state was found to be stable in the gap (though the crossing (0/−1) lies only 0.09 eV inside the conduction band).", "At a charge of +1, it has 6 Te at 2.70 Å, where Mo had 6 Te at 2.72 Å. At a charge of 0, with one unpaired electron and 68% of the atoms' spin on one Re and two Mo, it has 6 Te at 2.66 to 2.72 Å, where Mo had 6 Te at 2.72 Å.", "At a charge of 0 the defect can capture a hole from the valence-band top, which frees 0.88 eV. The atoms then move, by 3.3 amu^½ Å in mass-weighted distance, and give 0.17 eV to phonons, so the emission peaks at 0.71 eV. By the forces that set off that motion, the phonons' mean energy is 14 meV, and so the Huang–Rhys factor is 12. That makes the band 0.12 eV wide at half its height in the cold, and 0.23 eV at 300 K. The two states' parabolas cross 0.72 eV up, which is the classical barrier to capture without light. Any error in HSE06's gap passes into these energies. Stiff modes rule the phonons' mean energy, so the Huang–Rhys factor is a lower bound. In our tests in GaN, this method's emission peaks were 0.15 to 0.9 eV too low.", "At a charge of −1, where it isn't stable, the last carriers may be the band's own, which only so small a cell holds near the defect. Only the nearest neighbours are listed, so longer bonds may be left out."]}, "run_times": {"this_property": ["Our DFT code, r²SCAN single point, 2 runs (3 atoms): 6 s (196 k-points) and 7 s (578 k-points) on 4 vCPUs (AMD EPYC).", "Our DFT code, r²SCAN single point with band energies, 3 runs (3 atoms): from 7 s (196 k-points, bands at 95 k-points) to 7 s (256 k-points, bands at 4 k-points) on 4 vCPUs (AMD EPYC), summing to 21 s.", "Our DFT code, HSE06 single point with band energies (3 atoms, 256 k-points, bands at 4 k-points): 49 s on 16 vCPUs (AMD EPYC).", "Our DFT code, r²SCAN DFPT Γ-point phonons, permittivity and Born charges with their ground state (3 atoms, 338 k-points, further k-points of its own for the field's response): 42 s on 4 vCPUs (AMD EPYC).", "pydefect, finite-size charge corrections, 15 runs: 2 to 3 s each on 4 vCPUs (AMD EPYC), summing to 39 s.", "Its runs, timed or not, include those on the perfect crystal, and any on an element, but not those behind its hull of competing phases."]}}